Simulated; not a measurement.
{"formula": "Sc3AuO", "space_group": "I4/mcm", "property": "optical response and colour of a metal", "method": {"name": "r²SCAN", "program": "dft", "known_error": "In our tests on 21 metals, its reflectance near 633 nm missed the measured one by 4 percentage points in the median, but by 19 to 28 in copper, TiN and AuAl₂, and in an earlier test by 38 in VN."}, "notes": ["The spectrum is that of independent particles, without local fields or spin–orbit coupling. The free electrons' damping isn't calculated, but taken as 0.1 eV. The transitions between bands are smeared by 0.1 eV, and their lifetimes, which would smooth peaks and dips, are left out.", "A reflectance is a flat surface's at normal incidence, and the colour is that of its mirror reflection in daylight. They and ε are means over polarisations. The film is free-standing and has that mean ε, and the sunlight is AM1.5G. The sphere is far smaller than the wavelength, and a value for a range is a mean over photon energy.", "r²SCAN puts the filled d bands of Au too high, so any transitions from them begin too low, in a true metal by some tenths of an eV.", "The lowest plasmon is taken as the first energy at which ε₁ rises through zero with an ε₂ under 2, or under 5 if that zero is sharp. The strongest peak of energy loss can lie far higher. Over 8 eV ε₁ often grazes zero, so the plasmon can be many eV wide, and another zero could have counted. Its energy hasn't been tested against measurement."], "values": {"unscreened_plasma_energy_of_free_electrons_eV": 2.17, "least_unscreened_plasma_energy_over_polarisations_eV": 2.01, "polarisation_of_plasmon_and_onset": "along c", "lowest_plasmon_eV": 8.78, "interband_onset_eV": null, "reflectance_percent": {"450 nm": 42, "550 nm": 42, "633 nm": 48, "650 nm": 49}, "permittivity_at_633_nm": {"ε1": 2.8, "ε2": 17}, "interband_ε2": {"0.5 eV": 24, "0.75 eV": 21, "1 eV": 24, "1.25 eV": 18, "1.5 eV": 17, "2 eV": 16, "3 eV": 12, "5 eV": 7.7}, "colour_CIELAB": {"L*": 72, "a*": 4, "b*": 2, "C*": 4}, "sunlight_absorbed_by_an_opaque_piece_percent": 53, "daylight_through_a_10_nm_film_percent": 33, "width_of_hyperbolic_range_eV": 0.0, "absorption_of_a_small_sphere_in_water_um2_per_um3": {"400 to 700 nm": 17, "700 to 1350 nm": 5.4}, "mean_interband_ε2_from_800_to_2500_nm": 21}, "structure": {"cell": {"a": 6.121, "c": 8.853}, "sites": [["Sc", "4a", 0, 0, 0.25], ["Sc", "8h", 0.1991, 0.6991, 0], ["Au", "4b", 0, 0.5, 0.25], ["O", "4c", 0, 0, 0]], "relaxed_in": "r²SCAN", "starting_structure": "a calculated one from the Open Quantum Materials Database"}, "ground_state": {"method": "r²SCAN", "program": "dft", "energy_above_hull_meV_per_atom": 0, "magnetic_order": "none"}, "notes_on_the_results": {"notes": ["The free electrons' plasma energy is 2.17 eV (2.0 across c and 2.4 along c). The plasmon is given for light polarised along c, where the crystal conducts best. That polarisation's ε₁ first rises through zero at 0.52 eV, but with an ε₂ of 44 that is too damped to count as a plasmon. The lowest zero that is sharp, or has little loss, is the plasmon at 8.78 eV.", "For light polarised along c, the ε₂ of the transitions between bands is already over 1 at 0.3 eV, the lowest energy that is looked at, so no onset is given. A clear window, in which it stays under 1 just above the plasmon, is looked for only where the plasmon lies under 5 eV.", "At 633 nm, by axis, ε is 4.4 + 17i across c and −0.51 + 16i along c. Depending on the polarisation, it reflects 47% across c and 51% along c, a contrast of 4 points.", "The absorption of a small sphere of it in water has no strong, clear peak between 0.5 and 5 eV, but rises to 52 μm² per μm³ by 5 eV. The sphere's plasmon needs ε₁ near −3.5 and a small ε₂.", "From 1.93 eV to 2.35 eV, ε₁ is negative for one polarisation and positive for another, and that is the widest of several such stretches. But to count as hyperbolic it has to be larger in size than ε₂ in both, and no such range is 0.05 eV wide. Within that stretch it comes nearest at 2.12 eV, where ε is 3.9 + 14i across c and −1.9 + 13i along c."]}, "run_times": {"this_property": ["r²SCAN single point with independent-particle optics (10 atoms, 7×7×7 k-mesh, 139 bands, k·p interpolation between the k-points): 70 s on 4 vCPUs (AMD EPYC)."]}}